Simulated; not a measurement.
{"formula": "C3H4Cl2CuN2S", "space_group": "P2_1/c", "property": "magnetic ground state among collinear orders", "method": {"name": "r²SCAN+rVV10", "program": "dft", "known_error": "On insulators without a U in our tests, it told rightly whether a magnet has a net moment or is an antiferromagnet in 124 of 135, missed measured ordered moments by 0.4 μB on average, and gave an order to 9 of 22 that really have none. Its competing phases and elements may have used any of our builds. Put on one zero, their energies agreed within 0.13 meV per atom in nine of ten, but about one magnetic run in fifty ended in another state."}, "notes": ["The moments are spins alone, and a site's is that within a sphere whose radius is about 0.4 of its atom's shortest bond.", "A label such as N1 counts that element's sites, in the structure's order.", "r²SCAN binds monovalent Cu in halides too weakly against divalent Cu and the metal, by 0.3 to 0.5 eV for each Cu atom in our tests against measurement. So it makes the real CuCl, CuBr and CuI unstable, and halides with less Cu too stable.", "Without a U, the gap in r²SCAN+rVV10 of a compound with moments on an open d shell can be several times too narrow."], "caution": "Some of these results are doubtful; see the notes after them.", "structure": {"cell": {"a": 7.845, "b": 11.911, "c": 7.061, "beta": 100.09}, "sites": [["Cu", "4e", 0.2284, 0.2361, 0.1887], ["C", "4e", 0.203, 0.5521, 0.7496], ["C", "4e", 0.2382, 0.5065, 0.5667], ["C", "4e", 0.293, 0.0238, 0.7507], ["N", "4e", 0.2289, 0.1001, 0.0164], ["N", "4e", 0.256, 0.1163, 0.8329], ["H", "4e", 0.1215, 0.6266, 0.7219], ["H", "4e", 0.139, 0.0106, 0.325], ["H", "4e", 0.3233, 0.5791, 0.841], ["H", "4e", 0.3215, 0.023, 0.6067], ["S", "4e", 0.2923, 0.5921, 0.3906], ["Cl", "4e", 0.0188, 0.1914, 0.4568], ["Cl", "4e", 0.458, 0.1728, 0.4047]], "relaxed_in": "r²SCAN+rVV10", "starting_structure": "a measured one from the Crystallography Open Database"}, "values": {"magnetic_order": "antiferromagnetic", "kind_of_order_is_decided_in_this_method": true, "net_moment_μB_per_formula_unit": 0.0, "site_moments_μB": {"Cu": [0.61, -0.61], "N1": [0.05, -0.05], "N2": [0.05, -0.05], "Cl1": [0.09, -0.09], "Cl2": [0.09, -0.09]}, "list_of_orders": [{"order": "the ground state's order (spins opposed in all of the Cu–Cu pairs at 3.55 Å, all at 6.95 Å and none at 7.28 Å)", "energy_meV_per_magnetic_atom": -3.0}, {"order": "spins opposed in all of the Cu–Cu pairs at 3.55 Å, none at 6.95 Å and none at 7.28 Å", "energy_meV_per_magnetic_atom": -2.8}, {"order": "spins opposed in all of the Cu–Cu pairs at 3.55 Å, all at 6.95 Å and all at 7.28 Å", "energy_meV_per_magnetic_atom": -2.7}, {"order": "spins opposed in all of the Cu–Cu pairs at 3.55 Å, none at 6.95 Å and all at 7.28 Å", "energy_meV_per_magnetic_atom": -2.7}, {"order": "parallel spins", "energy_meV_per_magnetic_atom": 0}]}, "ground_state": {"method": "r²SCAN+rVV10", "program": "dft", "energy_above_hull_meV_per_atom": 258}, "notes_on_the_results": {"notes": ["By their coarse meshes of k-points, the list's energies can be several meV off.", "Spins are opposed in all of the Cu–Cu pairs at 3.55 Å. The spins form alternating (1 1 −1) layers, 2.4 to 2.7 Å apart.", "This is the lowest state found from 14 collinear starts. The list's distances and energies, per Cu, are from rougher runs with fewer k-points, on the structure relaxed from parallel spins. With the two compared states relaxed and with the full k-points, this state lies 3.0 meV per Cu below parallel spins. The list leaves out further states, from −1.5 up."]}}